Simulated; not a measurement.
{"formula": "BiIrSe", "space_group": "P2_13", "property": "point defect", "of": {"defect": "As on Se's site"}, "method": {"name": "HSE06 supercell at one k-point, with the atoms held where r²SCAN left them after a search in PBEsol, and corrected for its size", "program": "VASP 6.6.1, with our DFT code for the band gap and the permittivities, and pydefect 0.10.1 for the correction", "known_error": "Only two deep acceptors' levels were checked, which were 0.06 and 0.13 eV deeper than measured."}, "notes": ["Charges from +1 to −1 were calculated, in a supercell of 48 atoms whose images lie 11.0 Å apart. There, at one mean-value k-point, away from Γ, VASP relaxed six defect structures with PBEsol, and then, with r²SCAN, the best at each charge that the defect held. A relaxation stops, often at its first step in the second functional, once it is predicted to gain under 4 meV more in the first or 8 meV in the second, and that gain is counted. One that runs out of steps may have up to 50 meV left. The size correction (after Kumagai and Oba) uses a static permittivity of 27.", "This method can miss carriers that trap themselves on low-spin Co in its oxides, so it may miss one on Ir here, and a shallow level may in truth be deep.", "Only the nearest neighbours are listed, so longer bonds may be left out.", "A shallow level's depth isn't the hybrid's own, since the model takes its mass and permittivity from the study in r²SCAN.", "The remaining notes are on the crystal's structure and ground state.", "Without spin–orbit coupling, the gap in r²SCAN of a compound of Pb, Bi or Po can be far wider than the real one, as it is in PbTe and Bi₂Te₃.", "With spin–orbit coupling a gap in r²SCAN is usually too narrow, so it needn't be nearer the real one than the gap without."], "caution": "Some of these results are doubtful; see the notes after them.", "structure": {"cell": {"a": 6.345}, "sites": [["Bi", "4a", 0.3703, 0.3703, 0.3703], ["Ir", "4a", 0.0132, 0.0132, 0.0132], ["Se", "4a", 0.6208, 0.6208, 0.6208]], "relaxed_in": "r²SCAN", "starting_structure": "a calculated one from the Materials Project"}, "values": {"host_band_gap_eV": 1.18, "stable_charges": [0, -1], "transition_levels": [{"charges": "0/-1", "above_valence_band_eV": 0.0, "below_conduction_band_eV": 1.18, "kind": "shallow acceptor"}]}, "ground_state": {"method": "r²SCAN", "program": "our DFT code", "energy_above_hull_meV_per_atom": 0, "magnetic_order": "none"}, "notes_on_the_results": {"notes": ["VASP then ran HSE06 on two of the defect's structures and on the perfect cell, with the atoms held. Those are the states that were stable in r²SCAN or might become so, and the hybrid hasn't tested any other charge. The valence-band top is the perfect cell's highest level, moved by r²SCAN's step from its k-point to the true top, and the gap of 1.2 eV is HSE06's by our DFT code. These values leave out spin–orbit coupling, which narrows the ground state's gap by 0.16 eV.", "As the Fermi level rises through the gap, the defect's charge goes from 0 to −1. (0/−1) is shallow: no deeper state of its hole was found, and a hydrogen-like model with a calculated band mass of 0.4 free-electron masses binds it by under 0.01 eV. No positive state was found to be stable in the gap.", "Counting from the valence-band top, the study from r²SCAN's energies, in the same gap, has (0/−1) shallow, under 0.01 eV from the valence-band top by a hydrogen-like model.", "At a charge of −1, it has 3 Ir at 2.54 Å and 1 Bi at 2.72 Å, where Se had 3 Ir at 2.57 Å and 1 Bi at 2.75 Å.", "In HSE06 some of the charge is in a band at a charge of 0, so that state is left out.", "These further numbers aren't settled. A state at a charge of 0 isn't counted, since some of the charge is in a band. If it is counted, then by HSE06's own states, at 0 and −1, (0/−1) lies 0.14 eV above the valence-band top. The energy of so spread a hole depends on the cell. At its one k-point, the perfect crystal's highest filled level lies 0.26 eV below the valence-band top, and the hole gains up to 0.13 eV by exchange with itself."]}, "run_times": {"this_property": ["Our DFT code, HSE06 single point with band energies (12 atoms, 54 k-points, bands at 4 k-points): 85 s on 16 vCPUs (AMD EPYC).", "Our DFT code, HSE06 single point (12 atoms, 54 k-points): 32 s on 16 vCPUs (AMD EPYC).", "Our DFT code, r²SCAN single point with band energies (12 atoms, 5×5×5 k-mesh, bands at 4 k-points): 17 s on 4 vCPUs (AMD EPYC).", "Our DFT code, r²SCAN DFPT Γ-point phonons, permittivity and Born charges with their ground state (12 atoms, 5×5×5 k-mesh, further k-points of its own for the field's response): 78 s on 16 vCPUs (AMD EPYC).", "pydefect, finite-size charge corrections, 6 runs: 3 s each on 4 vCPUs, summing to 18 s.", "Its runs, timed or not, include those on the perfect crystal, and the semilocal search for the defect's structures."]}}